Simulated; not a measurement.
{"formula": "Na2Ba2UO2S4", "space_group": "P-1", "property": "point defect", "of": {"defect": "N on O's site"}, "method": {"name": "DD-RSH-CAM supercell at one k-point, with the atoms held where r²SCAN left them after a search in PBEsol, and corrected for its size", "program": "VASP 6.6.1, with our DFT code for the band gap and the permittivities, and pydefect 0.10.1 for the correction", "known_error": "Four deep acceptors' levels were 0.4 to 1.2 eV deeper than measured."}, "notes": ["Charges from +1 to −1 were calculated, in a supercell of 55 atoms whose images lie 10.6 Å apart. There, at one mean-value k-point, away from Γ, VASP relaxed eleven defect structures with PBEsol, and then, with r²SCAN, the best at each charge that the defect held. A relaxation stops, often at its first step in the second functional, once it is predicted to gain under 4 meV more in the first or 8 meV in the second, and that gain is counted. One that runs out of steps may have up to 50 meV left. The size correction (after Kumagai and Oba) uses a static permittivity of 10.6 to 15.3 by axis.", "Only the nearest neighbours are listed, so longer bonds may be left out.", "The remaining notes are on the crystal's structure and ground state.", "The gap in r²SCAN is typically 20 to 30% too narrow, by our tests."], "caution": "Some of these results are doubtful; see the notes after them.", "structure": {"cell": {"a": 6.394, "b": 6.744, "c": 6.793, "alpha": 81.21, "beta": 67.13, "gamma": 72.77}, "sites": [["Na", "2i", 0.1291, 0.4063, 0.2104], ["Ba", "2i", 0.4187, 0.8095, 0.3247], ["U", "1a", 0, 0, 0], ["O", "2i", 0.2353, 0.0845, 0.0445], ["S", "2i", 0.1016, 0.1988, 0.6177], ["S", "2i", 0.319, 0.6576, 0.8196]], "relaxed_in": "r²SCAN", "starting_structure": "a measured one from the Crystallography Open Database"}, "values": {"host_band_gap_eV": 3.66, "stable_charges": [0, -1], "further_charges_may_be_stable": true, "transition_levels": [{"charges": "0/-1", "above_valence_band_eV": 0.91, "below_conduction_band_eV": 2.75}]}, "ground_state": {"method": "r²SCAN", "program": "our DFT code", "energy_above_hull_meV_per_atom": 0, "magnetic_order": "none"}, "notes_on_the_results": {"notes": ["VASP then ran DD-RSH-CAM on three of the defect's structures and on the perfect cell, with the atoms held. Those are the states that were stable in r²SCAN or might become so, and the hybrid hasn't tested any other charge. The valence-band top is the perfect cell's highest level, moved by r²SCAN's step from its k-point to the true top, and the gap of 3.7 eV is DD-RSH-CAM's by our DFT code. These values leave out spin–orbit coupling, which narrows the ground state's gap by 0.07 eV. DD-RSH-CAM's share of exact exchange falls from 100% at short range to 21% at long range, which is the inverse of the crystal's electronic permittivity, and is half way between at 0.4 Å. Where a band edge is made of f levels, DD-RSH-CAM's gap can be far too wide. In our tests of CeO₂ and ThO₂, whose f shells are empty, it is 5.0 and 7.3 eV, where HSE06 gives 3.6 and 6.1.", "As the Fermi level rises through the gap, the defect's charge goes from 0 to −1. (0/−1) lies 0.91 eV above the valence-band top and 2.75 eV below the conduction-band bottom. No positive state was found to be stable in the gap (but no starting structure put a second hole into the first one's distortion).", "Counting from the valence-band top, the study from r²SCAN's energies, in HSE06's gap of 2.6 eV, has (0/−1) at 0.87 eV. That puts (0/−1) 1.69 eV below HSE06's conduction-band bottom. That study's energy at a charge of 0 isn't plain r²SCAN's, whose self-interaction tends to spread a carrier. The trapped hole's energy is taken from its orbital, as calculated in the same structure without that carrier.", "At a charge of −1, it has 1 U at 1.84 Å, where O had 1 U at 1.90 Å. At a charge of 0, with one unpaired electron and 60% of the atoms' spin on one S, it has 1 U at 1.84 Å, where O had 1 U at 1.90 Å.", "At a charge of −1, DD-RSH-CAM leaves a force of 2.5 eV/Å, net of any in the perfect cell, on an atom, so that state might gain up to some tenths of an eV by relaxing. With self-interaction taken out, the study in r²SCAN traps a hole 0.87 eV from the valence-band top, at a charge of 0. Methods can differ by half an eV or more on such a carrier, even on one structure.", "Much of the conduction-band bottom lies on U, whose 5f levels r²SCAN misplaces, so the defect's levels are less sure than usual."]}, "run_times": {"this_property": ["Our DFT code, r²SCAN DFPT permittivity and Born charges with their ground state (11 atoms, 120 k-points, 288-point k-mesh for the field's response in a reduced basis, 8×8×8 k-mesh for the sum of the electric susceptibility): 3.5 min on 16 vCPUs (AMD EPYC).", "Our DFT code, RPA@r²SCAN dielectric matrix at one q-point with its ground state (11 atoms, 4 k-points, 1,074 empty bands, 150 eV screening cutoff): 41 s on 16 vCPUs (Intel Xeon).", "Our DFT code, DD-RSH-CAM single point (11 atoms, 75 k-points): 99 s on 32 vCPUs (Intel Xeon).", "Our DFT code, DD-RSH-CAM's screened stand-in single point with band energies (11 atoms, 75 k-points, bands at 4 k-points): 2.4 min on 32 vCPUs (Intel Xeon).", "Our DFT code, r²SCAN single point (11 atoms, 36 k-points): 7 s on 4 vCPUs (AMD EPYC).", "Our DFT code, HSE06 single point with band energies (11 atoms, 75 k-points, bands at 4 k-points): 3.0 min on 32 vCPUs (AMD EPYC).", "Our DFT code, r²SCAN single point with band energies (11 atoms, 80 k-points, bands at 4 k-points): 20 s on 4 vCPUs (AMD EPYC).", "Our DFT code, r²SCAN DFPT Γ-point phonons, permittivity and Born charges with their ground state (11 atoms, 120 k-points, 288-point k-mesh for the field's response in a reduced basis, 8×8×8 k-mesh for the sum of the electric susceptibility): 7.3 min on 16 vCPUs (AMD EPYC).", "pydefect, finite-size charge corrections, 16 runs: 2 to 3 s each on 4 vCPUs, summing to 35 s.", "Its runs, timed or not, include those on the perfect crystal, and the semilocal search for the defect's structures."]}}